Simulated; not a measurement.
{"formula": "YAu2Sb", "space_group": "I4/mmm", "property": "plasma frequency and Fermi velocity", "method": {"name": "r²SCAN", "program": "The DFT code and BoltzTraP2 26.3.1", "known_error": "In our tests on 28 metals, its plasma frequencies missed the measured ones by 13% in the median and were mostly too high, most of all in the magnets Fe and FeSn, at 1.7 and 2.6 times the measured."}, "notes": ["BoltzTraP2 interpolated the bands from 288 irreducible k-points. The sums over the Fermi surface are at 300 K, without spin–orbit coupling. The plasma frequency is Drude's, unscreened. All electrons are taken to have one mean free path λ, which isn't calculated. Correlations that make electrons heavier are left out."], "values": {"plasma_frequency_eV": 6.04, "rms_fermi_velocity_1e5_m_per_s": 9.41, "resistivity_times_mean_free_path_1e-16_ohm_m2": 13.4, "lowest_plasma_frequency_eV": 5.51, "highest_plasma_frequency_eV": 6.98, "resistivity_times_mean_free_path_along_best_axis_1e-16_ohm_m2": 10.8, "resistivity_times_mean_free_path_along_worst_axis_1e-16_ohm_m2": 15.2}, "structure": {"cell": {"a": 4.451, "c": 8.804}, "sites": [["Y", "2a", 0, 0, 0], ["Au", "4d", 0, 0.5, 0.25], ["Sb", "2b", 0, 0, 0.5]], "relaxed_in": "r²SCAN", "starting_structure": "a calculated one from the Alexandria database"}, "ground_state": {"method": "r²SCAN", "program": "dft", "energy_above_hull_meV_per_atom": 128, "magnetic_order": "none"}, "notes_on_the_results": {"notes": ["The plasma frequency is 5.51 eV in the ab plane and 6.98 along c, with a root mean square of 6.04. On their own k-mesh, these sums have 0.34 states per eV and atom at the Fermi level.", "The resistivity times λ is 15.2 × 10⁻¹⁶ Ω m² in the ab plane and 10.8 along c, with a harmonic mean of 13.4."]}, "run_times": {"this_property": ["r²SCAN single point with band energies, 3 runs (4 atoms, 600 k-points): from 4 s (bands at 89 k-points) to 15 s (bands at 320 k-points) on 4 vCPUs (AMD EPYC), summing to 25 s.", "BoltzTraP2, band interpolation and Boltzmann transport, 2 runs (4 atoms, 4 bands): 9 s (89 irreducible k-points) and 10 s (288 irreducible k-points) on 4 vCPUs (Intel Xeon).", "Together these used 2.9 vCPU-minutes."]}}